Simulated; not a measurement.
{"formula": "PaI3Br", "space_group": "C2/m", "property": "effective masses", "method": {"name": "r²SCAN+rVV10 without spin–orbit coupling or phonons, as the bare bands' conductivity masses, averaged over each edge's carriers at 300 K", "program": "The DFT code and BoltzTraP2 26.3.1"}, "notes": ["A carrier's mass is the harmonic mean over directions.", "The distance to the next band is the least at one k-point, among the states within 0.1 eV of the edge.", "The moments are held in their order, which a real crystal may have lost at 300 K. Another order, even of nearly the same energy, can halve or double a heavy mass.", "Values are capped at 50 mₑ. A heavier mass is only rough, and the interpolation's noise can make it far too light.", "In reality an actinide's 5f bands are much changed by spin–orbit coupling and by correlation, which are left out, so the figures for any edge that is made of them are only a rough guide.", "The remaining notes are on the crystal's structure and ground state.", "Few compounds of Pa have been made, so a missing competing phase is likelier than usual.", "A partly filled 5f shell has several states in r²SCAN, and a calculation can end in one that is up to 0.1 eV per atom above the lowest, with another gap and another ranking of the magnetic orders. An order of the 5f electrons can distort a crystal far more here than it really does: in our tests it strained a cubic one by 3.5%.", "r²SCAN puts the filled 5f levels of protactinium too high and the empty ones too low, so the real gap may be much wider than r²SCAN's, as it was by 1.5 to 2 eV in our tests of three dioxides.", "With spin–orbit coupling a gap in r²SCAN+rVV10 is usually too narrow, so it needn't be nearer the real one than the gap without.", "r²SCAN+rVV10 can choose the wrong magnetic order, or give one to a crystal that really has none."], "caution": "Some of these results are doubtful; see the notes after them.", "values": {"electron_mass_mₑ": 11, "electron_masses_by_direction_mₑ": {"along b": 4.1, "normal to the ab plane": 47, "along a": "over 50"}, "electron_density_of_states_mass_mₑ": 12, "effective_density_of_conduction_states_at_300_K_per_cm3": 1e+21, "distance_to_the_next_conduction_band_of_its_spin_eV": 0.0, "hole_mass_mₑ": "over 50", "hole_masses_by_direction_mₑ": {"along b": "over 50", "at 7° from the normal to the ab plane": "over 50", "at 7° from a": "over 50"}, "hole_density_of_states_mass_mₑ": 29, "effective_density_of_valence_states_at_300_K_per_cm3": 3.9e+21, "distance_to_the_next_valence_band_of_its_spin_eV": 0.0}, "structure": {"cell": {"a": 13.63, "b": 8.849, "c": 9.77, "beta": 133.15}, "sites": [["Pa", "4e", 0.25, 0.25, 0], ["I", "4i", 0.2172, 0, 0.1882], ["I", "8j", 0.042, 0.2524, 0.3182], ["Br", "4i", 0.2747, 0, 0.8339]], "relaxed_in": "r²SCAN+rVV10", "starting_structure": "a calculated one from the Alexandria database"}, "ground_state": {"method": "r²SCAN+rVV10", "program": "dft", "energy_above_hull_meV_per_atom": 47, "magnetic_order": "antiferromagnetic"}, "notes_on_the_results": {"notes": ["Electrons: 4.12 mₑ along b, 47.0 normal to the ab plane and 830 along a, with a harmonic mean of 11.3. Their density-of-states mass, with all bands and valleys, is 12.0 mₑ. At the edge's own wavevector, the next band of its spin lies 0.03 eV higher. Among the states within 0.1 eV of the edge, that vertical distance falls to zero.", "Holes: 900 mₑ along b, 3600 at 7° from the normal to the ab plane and 12000 at 7° from a, with a harmonic mean of 2000. Their density-of-states mass, with all bands and valleys, is 28.9 mₑ. Two bands of one spin meet at the edge, to within 5 meV.", "The gap of these bands, 0.87 eV, is well under HSE06's, 2.75, so their edges may be other states than the real ones, or have other shapes.", "The magnetic cell is twice as large as the crystal's primitive cell. That folds the bands, so the next band can be the same one, brought from another wavevector.", "The remaining notes are on the crystal's structure and ground state.", "The crystal's relaxation began in space group Imma with 10 atoms in the primitive cell, and didn't keep that symmetry.", "The ground state's moments on protactinium are the spins alone, without the orbital moments that spin–orbit coupling brings. The real moments on protactinium, and their order, may be quite different, or they may vanish.", "The ground state's band edges weren't searched for again with spin–orbit coupling, so its gap with that may be too wide."], "on_the_method": {"known_error": "We have no test on magnets or on bands as narrow as its electrons' and holes', whose masses depend strongly on the functional, and whose real carriers often hop as small polarons."}}, "run_times": {"this_property": ["r²SCAN+rVV10 single point with band energies, 5 runs (20 atoms, 48 k-points, spin-polarised): from 86 s (bands at 1 k-point) to 6.6 min (bands at 320 k-points) on 16 vCPUs (Intel Xeon), summing to 19 min.", "BoltzTraP2, band interpolation and Boltzmann transport (20 atoms, 20 bands, 120 irreducible k-points): 3 s on 4 vCPUs (AMD EPYC).", "Together these used 5.0 vCPU-hours."]}}